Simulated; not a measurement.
{"formula": "Hf3Pd4P3", "space_group": "Pnma", "property": "orbital make-up of the electronic states", "method": {"name": "r²SCAN, with Löwdin's projections of the states", "program": "our DFT code", "known_error": "In our tests on 61 crystals, our DFT code and VASP agreed within 0.05 eV on a centre and 1 point on a share nine times in ten, but another choice of orbitals often changes a share by 10 to 60% of itself, and typically moves a centre by 0.1 eV, or by 0.3 for an early metal's d and 0.7 for a metal's p."}, "notes": ["Our DFT code projects the states on free atoms' orbitals, made orthogonal by Löwdin's method, and our own script averages over energy, so counts and shares are approximate.", "A shell's centre is the mean energy of the middle 80% of its filled states, over all its element's atoms, and its marks are the means around their 10% and 90% points. Its count includes its share of the bonds, so a formally empty shell has one too.", "Energies are from the Fermi level, and states are counted down to −12 eV, or −17 for Hf 5d and P 3p. A shell may have gaps between its marks, so its centre is a mean and needn't be a level. Weight in a distant band can pull a mark far out, and the centre too.", "Densities of states are of both spins, and are converged to about 5%, except beside narrow peaks and in dips. Those at the Fermi level are averaged over about 0.1 eV, so beside a steep edge they take in its tail.", "The rest of the states lies in shells that aren't named, such as most elements' outer s, or in no orbital, as between the atoms. Most metals' empty p shells aren't projected on, so their neighbours' counts and shares take in part of that weight.", "These states are calculated without spin–orbit coupling, which would split Hf 5d."], "values": {"filled_shells": {"Hf 5d": {"electrons_per_atom": 3.1, "centre_eV": -3.43, "lower_mark_eV": -8.6, "upper_mark_eV": -0.6}, "Pd 4d": {"electrons_per_atom": 9.1, "centre_eV": -4.04, "lower_mark_eV": -6.2, "upper_mark_eV": -1.9}, "P 3p": {"electrons_per_atom": 3.7, "centre_eV": -5.14, "lower_mark_eV": -7.3, "upper_mark_eV": -1.6}}, "states_at_the_fermi_level_per_eV_per_atom": 0.43, "mean_states_per_eV_per_atom_in_ranges_from_the_fermi_level": {"−1.5 to 0 eV": 0.4, "−0.3 to 0 eV": 0.34, "0 to 0.3 eV": 0.32, "0 to 1.5 eV": 0.42}, "shares_at_the_fermi_level_percent": {"Hf 5d": 57, "Pd 4d": 24, "P 3p": 10, "the rest": 9}, "states_at_the_fermi_level_per_eV_per_atom_of_its_element": {"Hf 5d": 0.83, "Pd 4d": 0.26, "P 3p": 0.14}}, "structure": {"cell": {"a": 16.397, "b": 3.785, "c": 10.002}, "sites": [["Hf", "4c", 0.0479, 0.25, 0.1179], ["Hf", "4c", 0.2395, 0.25, 0.9779], ["Hf", "4c", 0.4389, 0.25, 0.0878], ["Pd", "4c", 0.0805, 0.25, 0.8181], ["Pd", "4c", 0.1285, 0.25, 0.3821], ["Pd", "4c", 0.2939, 0.25, 0.2682], ["Pd", "4c", 0.3244, 0.25, 0.6896], ["P", "4c", 0.1769, 0.25, 0.6094], ["P", "4c", 0.3861, 0.25, 0.4663], ["P", "4c", 0.4567, 0.25, 0.8205]], "relaxed_in": "r²SCAN", "starting_structure": "a measured one from the Crystallography Open Database"}, "ground_state": {"method": "r²SCAN", "program": "our DFT code", "energy_above_hull_meV_per_atom": 26, "magnetic_order": "none"}, "notes_on_the_results": {"notes": ["Within 1.5 eV of the Fermi level the density of states, per eV and atom and averaged over about 0.1 eV, is highest (0.70) at the lower end of that range. Within 1.5 eV of the Fermi level it is lowest (0.19) at +0.30 eV."]}, "run_times": {"this_property": ["Our DFT code, r²SCAN single point with density of states (40 atoms, 108 k-points, 476-point k-mesh for the density of states): 5.5 min on 16 vCPUs (AMD EPYC)."]}}